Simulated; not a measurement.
{"material": "amorphous SiO₂/largely crystalline HfO₂ with an oxide layer of 75% Sm and 25% Ti", "family": "dipole layers between amorphous silica and largely crystalline hafnia", "design": {"dopant": "Ti", "codopant": "Sm", "share": 75}, "added_cations_1e14_per_cm2": {"Sm": 5.44, "Ti": 1.81}, "method": "Learned potentials made this structure. NEP89 quenched the two films, and PET-MAD relaxed them, and then, with every mass set to 25 u, melted the middle of the stack at 5000 K, held it at 3200 K for 4.5 ps, cooled it to 1400 K in 9 ps and then to 100 K, and relaxed it. r²SCAN in our DFT code at 500 eV (PAW, Γ point, dipole correction) then relaxed it for up to 12 steps, towards 0.12 eV/Å. Atoms tagged 0 stayed where the potentials put them, and those tagged 2 moved as one body. The undoped stacks' and crystalline oxides' values were calculated beforehand in our DFT code, with the same PAW files. A threshold shift is the vacuum step of a blank, which is the same stack with a layer of HfO₂, less this stack's. The learned potential is poor for open 4f shells, so it melted Y in place of Sm, and only the DFT relaxation tells the two apart. There Sm is trivalent, with its 4f electrons held in the core, so their levels are left out of the gap.", "check_against_measurements": "This method missed its check: for six elements, differences between mean shifts were 0.32 V off, where 0.25 was allowed and predicting no change gives 0.44. That supports a large change's direction, and not its size. The other quantities are unchecked. No measured shift was compared for Sm. Measured with Ti alone, in other stacks: about +0.25 V for 1 nm of its oxide (Maeng et al., Applied Physics Letters 96, 082905, 2010).", "limits": "There is no silicon channel, gate metal or fixed charge, and the layer was put at the interface by hand. The potentials have no explicit long-range electrostatics. PET-MAD's energies favour large dipoles more than r²SCAN's do, so it probably exaggerates differences between layers. The slab's free faces can set its gap. The melt's height is fixed by an assumed volume for each oxide, which the added thickness mostly repeats.", "note": "This is one small glass. Its step scatters from glass to glass by 0.6 to 1.2 V, depending on the layer, so only the mean of many is a prediction. A state's shares are as our DFT code divides it among the atoms, and another division would give other shares.", "caution": "Some of these results are doubtful; see the notes after them.", "zero_of_the_shifts": "The blank only adds HfO₂ to HfO₂, which should shift nothing, yet its vacuum step lies 0.26 ± 0.05 V from that of the stack with no layer, for an unknown cause. So the zero of these shifts is unsure by about that much, and those from the blank were mostly more negative than the measured ones.", "threshold_shift_of_all_cells_V": {"mean": -0.375, "standard_error": 0.073, "cells": 128, "mean_from_the_stack_with_no_layer": -0.11}, "r2SCAN": {"vacuum_step_hafnia_less_silica_eV": -1.264, "slab_gap_eV": 3.602, "highest_filled_state_shares": {"Si": 0.0, "O": 0.96, "Hf": 0.04, "Sm": 0.0, "Ti": 0.0}, "lowest_empty_state_shares": {"Si": 0.01, "O": 0.26, "Hf": 0.05, "Sm": 0.07, "Ti": 0.6}, "threshold_shift_V": -0.668, "largest_force_left_eV_per_angstrom": 0.118, "dopants": {"Sm": {"effective_coordination_number": 5.59, "oxygen_bond_angstrom": 2.357, "share_of_its_oxygens_on_Si": 0.43, "share_of_its_oxygens_on_Hf": 0.57}, "Ti": {"effective_coordination_number": 4.37, "oxygen_bond_angstrom": 1.852, "share_of_its_oxygens_on_Si": 0.44, "share_of_its_oxygens_on_Hf": 0.33}}, "Si_O_Si_bridges": 40, "oxygens_on_one_Si": 16, "O_O_bonds": 0}, "structure_from_the_learned_potentials": {"cell_angstrom": [10.5, 10.5, 29.0], "elements": "Si O O O O Si Si O O O Si O Si O O Si Si O Si Si O O O O O O O Si O O Si O O O O O O O Si O Si Si O O Si O Si O O O O Si O O O O Si O O O Si O O Si O O Si O O Si Si Si O Hf Hf O O O O O O O O Hf O Hf O O O O O Hf O Hf O Hf O O O O O Hf Hf O O Hf Hf O O O O O Hf Hf O O O O Hf Hf O O O O Hf Hf O O O O Hf Hf O O Hf Hf O Hf Hf O O O Hf O O O Sm O Ti O O O Sm Sm Sm O Sm O O Ti O O Sm O O", "tags": "000001011011011100101010101100101100001101100101011011011110000110100100221222121111112221212121122121112212111222111122122112111222222112212211111111111111111111111", "positions_angstrom": [[2.89, 8.423, 5.666], [7.888, 6.806, 6.015], [8.286, 2.009, 6.993], [9.665, 8.575, 5.518], [4.387, 8.602, 5.091], [9.55, 0.145, 12.097], [6.776, 9.222, 8.548], [4.256, 3.383, 9.7], [4.197, 3.726, 15.499], [8.072, 8.752, 7.684], [5.466, 10.45, 16.155], [0.006, 4.419, 12.673], [1.938, 3.24, 6.734], [7.127, 10.408, 9.591], [0.091, 5.39, 10.182], [9.059, 5.774, 9.807], [1.843, 8.073, 8.208], [3.144, 2.26, 6.254], [8.47, 7.679, 11.824], [1.388, 6.0, 6.208], [6.255, 2.112, 10.466], [4.971, 0.527, 5.501], [6.907, 10.357, 15.304], [1.742, 9.541, 5.309], [10.385, 2.771, 10.637], [8.966, 5.626, 8.203], [8.868, 7.345, 10.293], [0.489, 4.191, 11.175], [0.643, 9.047, 7.666], [0.4, 2.81, 6.429], [0.489, 1.441, 9.954], [2.182, 4.626, 5.971], [4.343, 8.332, 11.308], [6.88, 7.431, 15.252], [7.006, 9.18, 5.256], [5.868, 2.868, 5.946], [1.496, 6.551, 7.74], [10.315, 5.756, 5.911], [2.705, 8.377, 11.331], [6.18, 7.987, 9.407], [8.16, 8.385, 6.09], [6.889, 0.666, 11.036], [8.308, 1.129, 11.724], [10.125, 0.452, 6.039], [8.85, 5.644, 6.579], [2.128, 1.599, 9.951], [0.329, 9.528, 6.129], [2.132, 8.321, 9.795], [4.987, 1.571, 8.005], [0.104, 0.164, 10.865], [8.884, 9.185, 12.253], [9.874, 1.693, 7.01], [2.368, 9.63, 12.34], [4.47, 6.835, 13.874], [2.157, 7.042, 5.231], [5.209, 5.885, 10.772], [5.594, 7.402, 10.779], [2.114, 4.03, 10.982], [6.797, 7.666, 11.942], [5.635, 9.435, 7.421], [4.702, 1.822, 6.412], [6.578, 3.609, 8.307], [3.113, 8.473, 7.284], [3.557, 3.417, 14.028], [10.349, 0.497, 13.493], [1.97, 3.516, 8.318], [2.655, 3.146, 9.745], [10.328, 1.296, 8.495], [8.047, 4.34, 6.115], [5.541, 2.625, 9.082], [7.188, 3.207, 6.837], [5.518, 9.542, 5.808], [3.459, 2.076, 22.081], [10.459, 0.606, 23.474], [10.442, 7.39, 19.786], [6.955, 2.075, 22.086], [5.204, 4.563, 23.851], [5.21, 7.004, 23.902], [5.6, 9.399, 17.438], [5.211, 9.812, 23.847], [0.437, 4.254, 17.6], [9.213, 5.751, 19.626], [8.325, 10.337, 18.114], [3.267, 9.584, 19.74], [3.48, 3.728, 18.15], [0.157, 4.263, 19.653], [10.456, 4.604, 21.894], [10.453, 7.327, 22.089], [10.464, 9.855, 21.89], [7.032, 7.477, 18.271], [1.712, 9.81, 23.845], [4.827, 2.163, 18.597], [3.456, 4.604, 21.896], [3.367, 4.755, 19.874], [10.457, 2.078, 22.088], [7.072, 9.348, 19.332], [4.32, 6.195, 16.648], [3.457, 7.325, 22.091], [8.705, 4.563, 23.85], [4.87, 6.063, 19.377], [6.961, 7.323, 22.083], [1.874, 0.291, 13.869], [7.992, 1.805, 18.854], [1.576, 8.613, 20.27], [1.711, 1.751, 23.898], [3.46, 0.605, 23.472], [4.864, 7.529, 17.948], [8.703, 7.008, 23.909], [9.044, 2.123, 17.173], [9.525, 5.876, 15.452], [8.953, 3.06, 20.102], [3.463, 9.85, 21.891], [6.957, 5.857, 23.478], [8.705, 3.193, 22.376], [4.69, 3.662, 12.968], [1.51, 5.868, 19.706], [2.445, 4.692, 14.112], [1.402, 10.209, 15.684], [6.956, 0.608, 23.477], [8.707, 8.443, 22.374], [10.466, 7.554, 17.855], [1.705, 4.56, 23.85], [8.711, 9.816, 23.842], [4.987, 3.454, 20.272], [1.215, 8.433, 16.551], [1.706, 8.441, 22.374], [1.793, 3.333, 20.29], [6.727, 3.224, 18.378], [9.644, 8.775, 15.887], [5.205, 1.756, 23.904], [5.206, 3.195, 22.376], [5.21, 8.441, 22.375], [1.701, 7.002, 23.904], [6.958, 9.853, 21.893], [10.452, 5.856, 23.479], [8.359, 7.256, 16.488], [3.394, 0.871, 19.122], [1.708, 3.193, 22.374], [3.454, 5.855, 23.481], [2.945, 8.472, 17.942], [8.705, 1.756, 23.903], [6.958, 4.601, 21.895], [9.194, 4.074, 16.553], [5.082, 8.691, 19.994], [9.107, 6.718, 12.905], [2.137, 7.09, 12.163], [8.966, 0.322, 15.832], [2.676, 2.056, 13.914], [9.132, 5.04, 13.733], [9.245, 3.388, 14.785], [6.328, 0.808, 19.472], [6.015, 10.434, 12.121], [2.566, 4.819, 16.514], [6.974, 5.153, 19.46], [6.272, 4.276, 11.627], [4.377, 9.92, 15.048], [5.833, 5.379, 15.144], [5.231, 1.399, 16.792], [8.055, 4.853, 10.615], [2.748, 6.481, 13.75], [7.297, 4.803, 13.559], [8.734, 8.482, 20.236], [5.803, 8.921, 13.688], [1.909, 7.042, 15.359], [7.57, 5.262, 16.956]]}, "structure_after_r2SCAN": {"cell_angstrom": [10.5, 10.5, 29.0], "elements": "Si O O O O Si Si O O O Si O Si O O Si Si O Si Si O O O O O O O Si O O Si O O O O O O O Si O Si Si O O Si O Si O O O O Si O O O O Si O O O Si O O Si O O Si O O Si Si Si O Hf Hf O O O O O O O O Hf O Hf O O O O O Hf O Hf O Hf O O O O O Hf Hf O O Hf Hf O O O O O Hf Hf O O O O Hf Hf O O O O Hf Hf O O O O Hf Hf O O Hf Hf O Hf Hf O O O Hf O O O Sm O Ti O O O Sm Sm Sm O Sm O O Ti O O Sm O O", "tags": "000001011011011100101010101100101100001101100101011011011110000110100100221222121111112221212121122121112212111222111122122112111222222112212211111111111111111111111", "positions_angstrom": [[2.89, 8.423, 5.666], [7.888, 6.806, 6.015], [8.286, 2.009, 6.993], [9.665, 8.575, 5.518], [4.387, 8.602, 5.091], [9.532, 0.092, 12.079], [6.776, 9.222, 8.548], [4.248, 3.342, 9.728], [3.722, 3.53, 15.55], [8.072, 8.752, 7.684], [4.952, 10.382, 16.018], [-0.054, 4.444, 12.653], [1.938, 3.24, 6.734], [7.167, 10.395, 9.576], [0.088, 5.361, 10.16], [9.058, 5.76, 9.804], [1.843, 8.073, 8.208], [3.144, 2.26, 6.254], [8.397, 7.642, 11.81], [1.388, 6.0, 6.208], [6.257, 2.076, 10.433], [4.971, 0.527, 5.501], [6.389, 10.319, 15.182], [1.742, 9.541, 5.309], [10.371, 2.743, 10.651], [8.966, 5.626, 8.203], [8.85, 7.321, 10.292], [0.464, 4.172, 11.173], [0.643, 9.047, 7.666], [0.4, 2.81, 6.429], [0.476, 1.418, 9.958], [2.182, 4.626, 5.971], [4.283, 8.247, 11.304], [6.575, 7.336, 15.122], [7.006, 9.18, 5.256], [5.868, 2.868, 5.946], [1.496, 6.551, 7.74], [10.315, 5.756, 5.911], [2.634, 8.317, 11.31], [6.145, 7.991, 9.379], [8.16, 8.385, 6.09], [6.886, 0.636, 11.012], [8.28, 1.099, 11.745], [10.125, 0.452, 6.039], [8.85, 5.644, 6.579], [2.114, 1.579, 9.943], [0.329, 9.528, 6.129], [2.122, 8.358, 9.77], [4.987, 1.571, 8.005], [0.063, 0.124, 10.832], [8.772, 9.166, 12.192], [9.874, 1.693, 7.01], [2.318, 9.525, 12.36], [4.12, 6.812, 13.805], [2.157, 7.042, 5.231], [5.113, 5.85, 10.616], [5.538, 7.353, 10.703], [2.094, 4.005, 10.988], [6.72, 7.562, 11.886], [5.635, 9.435, 7.421], [4.702, 1.822, 6.412], [6.578, 3.609, 8.307], [3.113, 8.473, 7.284], [3.297, 3.349, 13.999], [10.295, 0.375, 13.481], [1.97, 3.516, 8.318], [2.635, 3.125, 9.746], [10.328, 1.296, 8.495], [8.047, 4.34, 6.115], [5.537, 2.618, 9.071], [7.188, 3.207, 6.837], [5.518, 9.542, 5.808], [2.889, 1.832, 22.001], [9.888, 0.362, 23.394], [9.903, 7.192, 19.688], [6.385, 1.832, 22.006], [4.634, 4.319, 23.771], [4.64, 6.761, 23.822], [4.992, 9.217, 17.163], [4.641, 9.569, 23.767], [-0.096, 3.991, 17.565], [8.69, 5.552, 19.538], [7.796, 10.139, 18.067], [2.7, 9.388, 19.661], [2.919, 3.554, 18.102], [-0.414, 4.032, 19.594], [9.886, 4.36, 21.814], [9.883, 7.083, 22.009], [9.894, 9.611, 21.81], [6.489, 7.346, 18.158], [1.141, 9.566, 23.765], [4.246, 1.985, 18.532], [2.886, 4.361, 21.816], [2.79, 4.58, 19.81], [9.887, 1.835, 22.008], [6.569, 9.162, 19.275], [3.862, 6.078, 16.527], [2.887, 7.081, 22.011], [8.135, 4.32, 23.77], [4.245, 5.906, 19.281], [6.391, 7.079, 22.003], [1.943, 0.131, 13.981], [7.41, 1.608, 18.682], [1.023, 8.388, 20.197], [1.141, 1.508, 23.818], [2.89, 0.362, 23.392], [4.322, 7.4, 17.852], [8.133, 6.764, 23.829], [8.401, 1.966, 16.965], [9.228, 5.751, 15.461], [8.369, 2.833, 19.976], [2.893, 9.606, 21.811], [6.387, 5.613, 23.398], [8.135, 2.95, 22.296], [4.607, 3.755, 13.183], [0.949, 5.652, 19.607], [2.213, 4.636, 13.988], [1.07, 10.111, 15.705], [6.386, 0.364, 23.397], [8.136, 8.199, 22.294], [9.908, 7.43, 17.762], [1.134, 4.316, 23.77], [8.141, 9.572, 23.762], [4.44, 3.265, 20.197], [0.699, 8.333, 16.44], [1.136, 8.197, 22.294], [1.226, 3.124, 20.222], [6.136, 3.032, 18.233], [9.211, 8.666, 15.751], [4.635, 1.513, 23.824], [4.636, 2.952, 22.296], [4.64, 8.198, 22.295], [1.131, 6.758, 23.824], [6.388, 9.609, 21.813], [9.882, 5.612, 23.399], [7.952, 7.118, 16.448], [2.825, 0.673, 19.038], [1.138, 2.95, 22.294], [2.884, 5.611, 23.401], [2.392, 8.282, 17.866], [8.135, 1.512, 23.823], [6.388, 4.357, 21.815], [8.757, 3.897, 16.431], [4.529, 8.533, 19.862], [9.016, 6.711, 12.928], [1.965, 7.012, 12.008], [8.618, 0.278, 15.47], [2.502, 1.978, 13.693], [9.003, 5.0, 13.691], [9.13, 3.263, 14.675], [5.767, 0.622, 19.355], [5.944, 10.408, 12.032], [2.02, 4.709, 16.424], [6.396, 4.944, 19.407], [6.178, 4.231, 11.582], [3.83, 10.006, 14.82], [5.461, 5.196, 15.045], [4.657, 1.277, 16.707], [8.054, 4.846, 10.629], [2.411, 6.44, 13.662], [7.195, 4.751, 13.531], [8.18, 8.253, 20.168], [5.489, 8.808, 13.554], [1.486, 7.03, 15.198], [7.147, 5.117, 16.813]]}, "notes_on_the_results": {"known_limit": "Where our DFT code holds a lanthanide's 4f shell in the core, it uses pslibrary's PAW files with an added f projector. That projector was set by agreement with VASP, so a repeat in VASP isn't wholly independent. "}, "run_times": ["melt and quench of 2 cells with the learned potential PET-MAD, 64 runs (165 atoms): 2,816 to 5,030 s each on 4 vCPUs (AMD EPYC, Intel Xeon).", "r²SCAN relaxation in our DFT code, 128 runs (165 atoms): 167 to 1,316 s each on 16 vCPUs (AMD EPYC, Intel Xeon).", "HSE06 single point in our DFT code, 4 runs (165 atoms): 504 to 948 s each on 16 vCPUs (AMD EPYC, Intel Xeon)."]}